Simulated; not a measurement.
{"formula": "Mn4GeSe8", "space_group": "F-43m", "property": "lattice thermal conductivity", "of": {"temperature_K": 300}, "method": {"name": "the phonons' Boltzmann equation with three-phonon, four-phonon and isotope scattering but none by electrons or spins, and wave-like tunnelling between branches, on forces from r²SCAN", "program": "The DFT code, phono3py 4.13 and FourPhonon 1.3, with our own scripts for the force constants", "known_error": "In our test on six metals, against the lattice's part in published calculations that have the electrons' scattering, three came within 15% and three were about 2 to 4 times too high, and four carbides and nitrides that we checked for their high values were 4 to 9 times too high."}, "notes": ["The crystal is taken as perfectly ordered, and any mixing of its elements on one kind of site, as in a solid solution, would usually lower the conductivity, and greatly if their masses differ widely.", "The conductivity is a mean over directions, for the perfect lattice as it is at 0 K, whether or not that survives to this temperature.", "The force constants were fitted to the forces in 60 randomly displaced supercells, without the long-range forces of Born charges, which need a gap.", "The forces are those of the ferromagnetic state that was calculated, at 0 K. Heat that the spins carry is left out, and so is their scattering of phonons. That scattering would lower the lattice's part, above all where the spins are disordered.", "In r²SCAN the crystal has no gap, or one of under 0.1 eV. Heat that electrons carry, which is most of a good metal's, is left out, and so is their scattering of phonons. In our test, InAs, InSb and black phosphorus, whose calculated gaps are under 0.1 eV, came within 13% of their measured conductivities. Cu, TiC and θ-TaN came within 15% of the lattice's part in published calculations that have that scattering, but W was 4 times as high. Al was about 2 to 3.5 times as high as published even without it. TiN, HfN, TaC and NbC, which were checked for their high values, were 4 to 9 times as high as published lattice parts.", "The strongest bonds set the cubic forces' share, which says little of a loosely held atom.", "The carriers' medians are weighted by the heat that each mode carries, and that of the free path needn't be the product of the other two. These medians follow whichever modes still carry the heat, so more scattering can raise them.", "Branches are counted from the lowest at each wavevector.", "The phonons' mesh has 729 wavevectors, and a listed mode's share of the heat is that of all its equivalent wavevectors together. The modes nearest Γ also stand for the longer waves that the mesh misses, so their shares, and those of the lowest frequencies, depend on the mesh.", "Tunnelling between branches is in the conductivity, and is left out of the shares of the heat and of the medians.", "An element's sites are numbered in the order in which the structure lists them.", "The heat capacity and the diffusivity too are the vibrations' alone.", "The supercells' electrons are smeared by 0.2 eV, which weakens any anomaly that comes from the Fermi surface.", "Wavevectors q are in the reciprocal axes of the conventional cell.", "The remaining notes are on the crystal's structure and ground state.", "Without a U, r²SCAN can turn an insulating sulfide or selenide with moments into a metal, as r²SCAN did GaV₄S₈ in our tests, though most such metals had no gap in HSE06 either.", "r²SCAN can give a metal moments that are too large, or that the real one lacks, and can choose the wrong order."], "structure": {"cell": {"a": 10.528}, "sites": [["Mn", "16e", 0.3841, 0.3841, 0.3841], ["Ge", "4a", 0, 0, 0], ["Se", "16e", 0.1359, 0.1359, 0.1359], ["Se", "16e", 0.6221, 0.6221, 0.6221]], "relaxed_in": "r²SCAN", "starting_structure": "a guess, made by putting other elements into another crystal's structure, and relaxing or resizing it with learned potentials"}, "values": {"conductivity_W_per_m_K": 1.5, "isotopically_pure_conductivity_W_per_m_K": 1.5, "conductivity_in_100_nm_grains_W_per_m_K": 1.1, "frequency_below_which_heat_is_carried_in_100_nm_grains_cm-1": {"50%": 36, "90%": 112}, "percent_of_heat_by_the_lowest_three_branches_in_100_nm_grains": 75, "lattice_thermal_diffusivity_mm2_per_s": 0.83, "isochoric_heat_capacity_MJ_per_m3_K": 1.76, "heat_carriers": {"median_free_path_nm": 26, "median_speed_km_per_s": 1.7, "median_lifetime_ps": 14, "percent_of_heat_capacity_that_carries_half_the_heat": 0.65}, "frequency_below_which_heat_is_carried_cm-1": {"50%": 28, "90%": 94}, "percent_of_heat_by_frequency_cm-1": {"0 to 20": 18, "20 to 40": 49, "40 to 60": 15, "60 to 80": 4, "80 to 100": 5, "100 to 120": 3, "120 to 140": 3, "over 140": 2}, "percent_of_heat_by_branch": {"1": 25, "2": 28, "3": 28, "4": 2, "5": 1, "6": 1, "7 to 39": 15}, "modes_that_carry_the_most_heat": [{"branch": 3, "at": "q = (1/9, 1/9, 1/9)", "equivalent_wavevectors": 8, "frequency_cm-1": 23, "speed_km_per_s": 3.7, "lifetime_ps": 37, "percent_of_heat": 11.0}, {"branch": 3, "at": "q = (2/9, 0, 0)", "equivalent_wavevectors": 6, "frequency_cm-1": 24, "speed_km_per_s": 3.3, "lifetime_ps": 30, "percent_of_heat": 4.8}, {"branch": 1, "at": "q = (1/9, 1/9, 1/9)", "equivalent_wavevectors": 8, "frequency_cm-1": 11, "speed_km_per_s": 1.7, "lifetime_ps": 72, "percent_of_heat": 4.6}, {"branch": 2, "at": "q = (1/9, 1/9, 1/9)", "equivalent_wavevectors": 8, "frequency_cm-1": 11, "speed_km_per_s": 1.7, "lifetime_ps": 72, "percent_of_heat": 4.6}, {"branch": 1, "at": "q = (1/3, 1/9, 1/9)", "equivalent_wavevectors": 24, "frequency_cm-1": 22, "speed_km_per_s": 1.9, "lifetime_ps": 23, "percent_of_heat": 4.0}, {"branch": 2, "at": "q = (1/3, 1/9, 1/9)", "equivalent_wavevectors": 24, "frequency_cm-1": 23, "speed_km_per_s": 1.8, "lifetime_ps": 24, "percent_of_heat": 3.5}, {"branch": 3, "at": "q = (1/3, 1/9, 1/9)", "equivalent_wavevectors": 24, "frequency_cm-1": 40, "speed_km_per_s": 3.0, "lifetime_ps": 7.9, "percent_of_heat": 3.3}, {"branch": 2, "at": "q = (2/9, 0, 0)", "equivalent_wavevectors": 6, "frequency_cm-1": 15, "speed_km_per_s": 2.0, "lifetime_ps": 51, "percent_of_heat": 3.3}], "heat_capacity_weighted_anharmonic_linewidth_percent_of_frequency": 2.4, "cubic_forces_at_classical_thermal_displacements_percent_of_harmonic": 23, "four_phonon_percent_of_heat_carrying_phonons_scattering": 4, "tunnelling_percent_of_conductivity": 11}, "ground_state": {"method": "r²SCAN", "program": "dft", "energy_above_hull_meV_per_atom": 50, "magnetic_order": "ferromagnetic"}, "notes_on_the_results": {"notes": ["The conductivity would be 4% higher without four-phonon scattering, and unchanged in the relaxation-time approximation.", "Our own correction for the longest sound waves, which phono3py's mesh samples poorly, gives 14% of the conductivity.", "The grains' walls are taken to scatter every phonon. The conductivity in grains includes 0.16 W/(m K) of tunnelling, which was calculated again with the walls' scattering added to the modes' widths.", "Tunnelling isn't calculated again for the mean values without four-phonon scattering and with one isotope of each element, but is held at 0.17 W/(m K).", "By the fitted force constants, the lowest optical mode at Γ is 75 cm⁻¹, with 67% of its kinetic energy on Se (58% on Se2) and 33% on Mn; and the lowest mode of the waves that double the cell, at L, is 34 cm⁻¹, moving the atoms mostly across the wavevector, with 70% of its kinetic energy on Se (45% on Se2 and 25% on Se1) and 27% on Mn. Under 40 cm⁻¹ the fit can be off by tens of cm⁻¹, and can hide a weak instability. A mode can be low because its atoms are heavy, so these shares needn't show which atom is held most loosely.", "A separate calculation of its harmonic spectrum, by frozen waves, found no imaginary mode at its own wavevectors."]}, "run_times": {"this_property": ["Drawing of randomly displaced supercells: 1 s on 4 vCPUs (Intel Xeon).", "r²SCAN single point, 64 runs (spin-polarised): from 39 s (39 atoms, 24 k-points) to 4.6 min (52 atoms, 32 k-points) on 16 vCPUs, summing to 1.8 h.", "phono3py and FourPhonon, phonon Boltzmann transport with three-phonon scattering and randomly sampled four-phonon processes, after a fit of force constants to given forces (13 atoms, 729 three-phonon q-points): 72 s on 16 vCPUs (AMD EPYC).", "Together these used 29 vCPU-hours."]}}